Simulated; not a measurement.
{"step": "SiFN(CH3)2* → SiN(CH3)2* + F*", "face": "IrSi(011)", "about": "Part of a network of reactions for the thermal atomic layer deposition of IrSi on itself. The slab was cut from the crystal at rev-vdW-DF2's lattice (a = 5.556, b = 3.295, c = 6.265 Å), and is 7.4 Å thick, with its lowest 50% of atoms held and Si outermost. In rev-vdW-DF2 it had the lowest surface energy, by only 1 to 3%, of 38 endings of 9 low-index faces that aren't polar, each in its smallest cell, at chemical potentials midway between those of the film's equilibria with its two neighbouring solids. In rev-vdW-DF2's tests of this slab with Cl, CO and an adatom, a finer k-mesh than the energies' moved an energy of adsorption by up to 0.03 eV (1.6%), and more held layers by 0.07 eV (4.1%), where the percentages are of those energies' mean size.", "method": "Plane-wave PAW DFT in our DFT code. rev-vdW-DF2 made the structures and vibrations, from starts that learned potentials proposed, and r²SCAN+rVV10, optB88-vdW and RPBE are single points on those structures. optB88-vdW is close kin to rev-vdW-DF2, so their agreement shows little, and RPBE has no dispersion, so it binds large fragments too weakly. A star marks what is adsorbed. Each fragment is alone in its cell on a clean face, where a film that grows is crowded and rough. Energies are electronic, with no zero-point energy unless they say so. The slab is Ir48Si48, with its lowest 48 atoms held, in a cell of 1.57 nm² by 25 Å, with a dipole correction. Its k-mesh is 2×2 shifted for structures and 2×2 shifted for energies, which are extrapolated from a Gaussian smearing of 0.2 eV. Each energy had a search for lower electronic states. rev-vdW-DF2's also tested for a magnet, and the other methods have spin only where it found one. Wavenumbers are with the slab held still, so by the reduced mass the stretch of a bond to one of its atoms is too low, by up to about half where that atom is much the lighter. Reactants and products are each at their lowest found, and apart, from runs that aren't among those timed here. Atoms count as bonded within 1.22 times the sum of their covalent radii plus 0.1 Å, and hollows of different stacking aren't told apart.", "search": "The learned potential PET-MAD began 18 scans and 40 guesses with the bonds half made, and refined the lowest, which it also tried at 24 other places. Another learned potential climbed from 32 copies of the lowest tops. DFT tried 2 of the lowest paths, and a lower one may exist. Moves between sites and conformers are taken to be faster than the step. One calculator jumped between all these structures, which is the likely cause of any warning on its trajectory's energy.", "known_errors": ["Against 15 barriers of small molecules on Ru, Rh, Ir and NiAl, derived from measurements (three are those of functionals that match molecular beams, one of them RPBE), the mean absolute error was 0.41 eV (46% of the mean size) in rev-vdW-DF2, 0.50 (55%) in r²SCAN+rVV10, 0.35 (39%) in optB88-vdW and 0.16 (18%) in RPBE. On average rev-vdW-DF2 put the 7 from the gas 0.56 eV (77%) too low, the 5 splittings on the surface 0.29 eV (31%) too low and the 3 recombinations 0.28 eV (22%) too high. In rev-vdW-DF2, 29 differences between them of over 0.2 eV (0.87 on average) were 58% off, and 86% had the right sign. So rev-vdW-DF2 missed our pass mark (0.2 eV and 25%, with differences under 50% off and 85% right in sign). RPBE met it. Trends between faces are barely tested. No measured case had a halogen, a precursor or a large ligand, or was on Mo or a silicide.", "A random 162 steps were searched again on PET-MAD alone, about three times as hard and from another seed. In rev-vdW-DF2 its top was over 0.1 eV lower (about 14% of a typical barrier) in 24, and that much higher in 11. Only 10 of the lower ones were converged saddles that lead to the products, and those were at most 0.5 eV lower.", "As a test of the program alone, VASP made r²SCAN+rVV10 single points on the same structures for 1099 steps of smaller fragments without spin. Its barriers differed from our DFT code's by a mean 0.004 eV (0.6% of their mean size), and by at most 0.03."], "outcome": "The top is a saddle that was converged on DFT's forces, with a negative curvature along its mode. DFT relaxations from its two sides gave the structures before and after it. Those could stop at 0.05 eV/Å, so either may be a shelf and no true minimum.", "top_above_the_reactants_eV": {"rev-vdW-DF2": 0.92, "r²SCAN+rVV10": 1.01, "optB88-vdW": 0.9, "RPBE": 0.69, "range": "0.32 eV, 36% of their mean size (0.11 eV without RPBE)"}, "reaction_energy_eV": {"rev-vdW-DF2": 0.44, "r²SCAN+rVV10": 0.54, "optB88-vdW": 0.43, "RPBE": 0.45, "range": "0.11 eV, 24% of their mean size (0.11 eV without RPBE)", "signs": "agree"}, "rates": {"about": "By transition-state theory, at kT/h over the highest in free energy of the top and the two sides, with no tunnelling, diffusion or count of equivalent paths. Where two fragments meet, a constant is per site, and is to be multiplied by both coverages. The adsorbate's atoms vibrate harmonically on a rigid slab, with imaginary modes and those under 50 cm⁻¹ raised to that, which understates the entropy of what is loosely bound.", "°C": [200, 300, 400], "forward": {"rev-vdW-DF2_zero_point_change_to_the_top_eV": -0.05, "rev-vdW-DF2_prefactor_over_the_top_at_300_°C_per_s": "4.2e+13", "log10_rate_constant_per_s": {"rev-vdW-DF2": [4.3, 6.0, 7.2], "r²SCAN+rVV10": [3.4, 5.2, 6.5], "optB88-vdW": [4.5, 6.2, 7.3], "RPBE": [6.7, 8.0, 8.9], "range": [3.3, 2.8, 2.4], "range_without_RPBE": [1.1, 1.0, 0.8]}}, "backward": {"rev-vdW-DF2_zero_point_change_to_the_top_eV": 0.0, "rev-vdW-DF2_prefactor_over_the_top_at_300_°C_per_s": "1.6e+13", "log10_rate_constant_per_s": {"rev-vdW-DF2": [8.1, 9.0, 9.6], "r²SCAN+rVV10": [8.3, 9.1, 9.8], "optB88-vdW": [8.2, 9.1, 9.8], "RPBE": [10.6, 11.1, 11.4], "range": [2.5, 2.1, 1.8], "range_without_RPBE": [0.2, 0.1, 0.2]}}}, "in_rev-vdW-DF2": {"apart": {"SiFN(CH3)2*": "N to 1 Si; Si to 2 Ir and 1 Si", "SiN(CH3)2*": "N to 1 Si; Si to 2 Ir and 1 Si", "F*": "F to 1 Si"}, "along_the_path": {"before": {"eV_against_the_top_on_the_structures_mesh": -0.01, "parting_Si10–F11_Å": 1.83, "bonded": "Si to 2 Ir and 1 Si; F to 1 Si"}, "top": {"eV_against_the_top_on_the_structures_mesh": 0.0, "parting_Si10–F11_Å": 1.97, "bonded": "Si to 2 Ir and 1 Si; F to 1 Si"}, "after": {"eV_against_the_top_on_the_structures_mesh": -0.23, "parting_Si10–F11_Å": 3.03, "bonded": "Si to 2 Ir; F to 1 Si"}}, "at_the_top": {"bonds_to_the_slab_Å": {"Si10–Ir(s)": [2.32, 2.33], "Si10–Si(s)": [2.88], "F11–Si(s)": [1.83]}, "own_bonds_Å": {"C1–N5": 1.46, "N5–C6": 1.46, "N5–Si10": 1.7, "Si10–F11": 1.97}, "bader_charge_e": 0.42, "bader_charges_e": {"C1": 0.35, "N5": -1.47, "C6": 0.35, "Si10": 2.02, "F11": -0.89}, "work_function_eV": {"clean": 4.95, "with_it": 4.42}, "d_band_centre_of_the_bonded_atoms_when_clean_eV": -2.11, "largest_move_of_a_slab_atom_Å": 0.31, "wavenumbers_cm-1": "33i 52 71 112 124 178 199 208 228 251 284 357 391 451 706 985 1053 1077 1125 1156 1282 1396 1421 1425 1435 1447 1469 2899 2906 2946 2954 3014 3019", "structure_Å": "C1 0.00 0.00 3.49; H2 -0.26 -0.43 4.47; H3 0.54 -0.77 2.92; H4 0.69 0.85 3.65; N5 -1.19 0.45 2.78; C6 -1.92 1.51 3.45; H7 -2.83 1.76 2.90; H8 -1.30 2.42 3.53; H9 -2.21 1.20 4.47; Si10 -1.64 -0.16 1.26; F11 -1.33 -2.05 1.73; Ir(s) -0.56 -0.39 -0.79; Ir(s) -3.18 0.63 -0.29; Si(s) -0.84 -2.66 0.07"}}, "run_times": ["a search for a fragment's poses with the learned potential PET-MAD (107 atoms): 735 s on 16 vCPUs (Intel Xeon).", "a search for a step's saddles with the learned potential PET-MAD (107 atoms): 2,547 s on 16 vCPUs (Intel Xeon).", "rev-vdW-DF2 search for a saddle and its ends in our DFT code, with the learned potential PET-MAD choosing the steps (107 atoms): 672 s on 16 vCPUs (AMD EPYC).", "rev-vdW-DF2 relaxation of a slab in our DFT code (96 atoms): 55 s on 16 vCPUs (AMD EPYC).", "rev-vdW-DF2 single point on a slab in our DFT code, with a search for lower electronic states, 3 runs (96 to 107 atoms): 29 to 568 s each on 16 vCPUs (AMD EPYC, Intel Xeon).", "r²SCAN+rVV10 single point on a slab in our DFT code, with a search for lower electronic states, 2 runs (96 to 107 atoms): 116 to 191 s each on 16 vCPUs (AMD EPYC).", "optB88-vdW single point on a slab in our DFT code, with a search for lower electronic states, 2 runs (96 to 107 atoms): 31 to 44 s each on 16 vCPUs (AMD EPYC).", "RPBE single point on a slab in our DFT code, with a search for lower electronic states, 2 runs (96 to 107 atoms): 21 to 47 s each on 16 vCPUs (AMD EPYC, Intel Xeon).", "searches for saddles and their ends with a learned potential, and not DFT (107 atoms): 23 s on one shared H100.", "rev-vdW-DF2 force constants of an adsorbate by finite differences in our DFT code, 2 runs (107 atoms): 2,413 to 2,565 s each on 16 vCPUs (Intel Xeon)."]}